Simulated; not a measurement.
{"formula": "CaRuSn", "space_group": "P4/nmm", "property": "electric field gradients and quadrupole couplings", "method": {"name": "r²SCAN", "program": "dft", "known_error": "In our tests on 74 crystals, 83 quadrupole couplings of various elements lay typically 10% from the measured ones, and within 25% four times in five, though small ones can be far off."}, "notes": ["The gradients are for atoms at rest. Vzz is the tensor's principal value of largest size. A coupling is the size of eQVzz/h, for the isotope's tabulated quadrupole moment Q (Stone, IAEA, INDC(NDS)-0833, 2021).", "Spin–orbit coupling is left out, which can move the gradients at and beside Sn. In our tests it moved some heavy elements' by next to nothing, and Bi's in Bi₂Se₃ by over half."], "caution": "Some of these results are doubtful; see the notes after them.", "values": {"sites": {"Ca": {"Vzz_1e21_V_per_m2": -0.99, "asymmetry": 0.0, "Vzz_axis": "along c (towards a neighbouring Sn)", "isotope": "43Ca", "quadrupole_coupling_size_MHz": 0.974, "highest_NQR_line_MHz": 0.209}, "Ru": {"Vzz_1e21_V_per_m2": 5.71, "asymmetry": 0.0, "isotope": "101Ru", "quadrupole_coupling_size_MHz": 63.5, "highest_NQR_line_MHz": 19.0}, "Sn": {"Vzz_1e21_V_per_m2": 1.12, "asymmetry": 0.0}}}, "structure": {"origin_choice": 2, "cell": {"a": 4.557, "c": 6.854}, "sites": [["Ca", "2c", 0.25, 0.25, 0.2971], ["Ru", "2a", 0.75, 0.25, 0], ["Sn", "2c", 0.25, 0.25, 0.8006]], "relaxed_in": "r²SCAN", "starting_structure": "a calculated one from the Alexandria database"}, "ground_state": {"method": "r²SCAN", "program": "dft", "energy_above_hull_meV_per_atom": 49, "magnetic_order": "none"}, "notes_on_the_results": {"notes": ["At Ru and Sn, a coarser mesh of k-points may change the gradient by up to a quarter, or by 0.04 × 10²¹ V/m² where it is small."]}, "run_times": {"this_property": ["r²SCAN single point with electric field gradients (6 atoms, 2,704 k-points): 11 s on 16 vCPUs (Intel Xeon).", "r²SCAN single point with electric field gradients (6 atoms, 1,372 k-points): 15 s on 4 vCPUs (AMD EPYC).", "Together these used 3.9 vCPU-minutes."]}}